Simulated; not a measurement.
{"formula": "PbNiSi2O6", "space_group": "C2/c", "property": "magnetic ground state among collinear orders", "method": {"name": "r²SCAN+U (U = 2.4 eV on Ni)", "program": "dft", "known_error": "On oxides and halides with a U in our tests, it told rightly whether a magnet has a net moment or is an antiferromagnet in 158 of 184, missed measured ordered moments by 0.3 μB on average, and gave an order to 10 of 11 that really have none. Its competing phases and elements may have used any of our builds. Put on one zero, their energies agreed within 0.13 meV per atom in nine of ten, but about one magnetic run in fifty ended in another state."}, "notes": ["The moments are spins alone, and a site's is that within a sphere whose radius is about 0.4 of its atom's shortest bond.", "A label such as O1 counts that element's sites, in the structure's order.", "The values with spin–orbit coupling rest on a further run, with no atom moved and the spins started along c. All the others leave it out.", "In our tests on oxides of divalent Mn or Ni, the gap in r²SCAN with a U was mostly too narrow, by up to 1.8 eV."], "caution": "Some of these results are doubtful; see the notes after them.", "structure": {"cell": {"a": 9.903, "b": 9.231, "c": 5.317, "beta": 105.11}, "sites": [["Pb", "4e", 0, 0.2102, 0.25], ["Ni", "4e", 0, 0.5944, 0.25], ["Si", "8f", 0.2171, 0.0895, 0.7879], ["O", "8f", 0.1129, 0.4213, 0.1355], ["O", "8f", 0.147, 0.2452, 0.712], ["O", "8f", 0.161, 0.0148, 0.0244]], "relaxed_in": "r²SCAN+U (U = 2.4 eV on Ni)", "starting_structure": "a calculated one from the Open Quantum Materials Database"}, "values": {"magnetic_order": "antiferromagnetic", "kind_of_order_is_decided_in_this_method": true, "net_moment_μB_per_formula_unit": 0.0, "site_moments_μB": {"Ni": [1.74, -1.74], "O1": [0.06, -0.06]}, "with_spin_orbit": {"sizes_of_spin_moments_μB": {"Ni": 1.73}}, "without_it_on_the_same_k_points": {"sizes_of_spin_moments_μB": {"Ni": 1.74}}, "list_of_orders": [{"order": "the ground state's order (spins opposed in none of the Ni–Ni pairs at 3.18 Å and all at 5.74 Å)", "energy_meV_per_magnetic_atom": -1.6}, {"order": "spins opposed in none of the Ni–Ni pairs at 3.18 Å and half at 5.74 Å", "energy_meV_per_magnetic_atom": -0.8}, {"order": "spins opposed in half of the Ni–Ni pairs at 3.18 Å and half at 5.74 Å", "energy_meV_per_magnetic_atom": -0.7}, {"order": "spins opposed in half of the Ni–Ni pairs at 3.18 Å and all at 5.74 Å", "energy_meV_per_magnetic_atom": -0.4}, {"order": "parallel spins", "energy_meV_per_magnetic_atom": 0}, {"order": "spins opposed in all of the Ni–Ni pairs at 3.18 Å and none at 5.74 Å", "energy_meV_per_magnetic_atom": 0.3}]}, "ground_state": {"method": "r²SCAN+U", "program": "dft", "energy_above_hull_meV_per_atom": 20}, "notes_on_the_results": {"notes": ["By their coarse meshes of k-points, the list's energies can be several meV off.", "Spins are parallel out to 5.32 Å, and opposed in all of the Ni–Ni pairs at 5.74 Å and in all at 6.77 Å. The spins form alternating (100) layers, 4.8 Å apart.", "This is the lowest state found from 11 collinear starts. The list's distances and energies, per Ni, are from rougher runs with fewer k-points, on the structure relaxed from parallel spins. With the full k-points, and relaxed only where that promised a gain, this state lies 1.6 meV per Ni below parallel spins. Relaxing this order promised next to no gain, so its structure is the one to which the parallel start relaxed. The list leaves out further states, from +0.2 up."]}}